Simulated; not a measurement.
{"material": "amorphous H₃₈C₃₁Si₃₁ at 1.929 g/cm³", "nominal_atomic_percent": {"C": 31.0, "H": 38.0, "Si": 31.0}, "how_its_cells_were_made": "Learned potentials (NEPs) cooled 6 melts of about 137 atoms (starting temperature 3500 to 3700 K) at 7.7 to 8.2 K/ps, at the stated density. Of several coolings of each, the amorphous one of lowest energy was annealed by the learned potential PET-MAD. The amorphous ones were 2 from the NEP fitted to PBEsol. VASP, in r²SCAN+rVV10 without spin, then relaxed each glass's atoms at 0 K. Springs hindered gas molecules from forming while it was hot. The density is an input. So fast a quench leaves far more dangling bonds than a real film has, and the composition may really crystallise or unmix.", "caution": "Some of these results are doubtful; see the notes after them.", "remarks": ["Some of these results are doubtful; see the notes after them."], "cell": "Number 2 of 2. One cell's values scatter about the glass's.", "atoms_in_the_cell": {"C": 43, "H": 52, "Si": 43}, "structure": {"method": "A learned potential's quench, last relaxed in r²SCAN+rVV10 by our DFT code.", "cubic_cell_side_angstrom": 11.521, "positions_angstrom": {"C": [[2.62, 3.43, 0.68], [4.49, 10.5, 2.19], [5.96, 2.25, 0.55], [9.65, 7.0, 3.18], [1.42, 7.62, 9.23], [4.57, 9.28, 5.22], [8.38, 7.39, 0.41], [2.52, 11.22, 7.82], [1.34, 11.3, 1.92], [0.31, 5.24, 10.81], [4.34, 6.48, 8.32], [3.24, 0.59, 11.11], [0.58, 2.61, 2.89], [10.19, 8.13, 9.68], [9.51, 9.86, 4.27], [6.72, 1.32, 1.52], [8.61, 3.46, 1.11], [2.2, 8.55, 0.85], [2.34, 7.4, 6.15], [6.13, 10.92, 11.06], [2.84, 4.25, 4.02], [3.41, 6.14, 11.07], [6.56, 11.24, 4.5], [0.07, 1.81, 11.47], [3.73, 1.83, 2.43], [4.7, 4.94, 1.99], [9.87, 4.36, 1.2], [8.04, 10.46, 8.52], [9.14, 1.23, 5.49], [1.37, 5.68, 2.01], [6.18, 5.28, 10.91], [9.83, 0.67, 2.42], [0.8, 10.42, 10.4], [6.68, 8.14, 9.63], [9.31, 10.77, 11.09], [3.87, 9.13, 9.9], [0.66, 8.68, 3.57], [3.35, 7.45, 3.14], [5.39, 8.03, 0.83], [11.41, 9.82, 7.43], [7.62, 9.94, 2.04], [0.42, 0.11, 4.9], [10.64, 9.29, 1.32]], "H": [[3.94, 0.27, 4.59], [5.28, 8.97, 7.44], [8.56, 0.63, 6.2], [7.18, 4.2, 4.58], [10.94, 4.74, 3.9], [4.8, 6.08, 7.41], [3.69, 3.86, 4.58], [8.76, 7.06, 3.81], [4.04, 9.74, 6.05], [7.16, 10.5, 7.87], [7.74, 5.49, 2.14], [10.99, 5.89, 8.18], [8.44, 7.89, 7.46], [0.07, 9.0, 6.72], [10.54, 0.72, 9.13], [0.82, 8.28, 4.57], [8.39, 6.02, 9.52], [1.95, 2.62, 9.66], [7.32, 6.31, 5.76], [7.0, 7.38, 2.81], [10.34, 10.02, 7.35], [2.65, 10.28, 4.15], [8.44, 1.87, 4.96], [7.14, 8.64, 4.48], [1.94, 5.3, 7.86], [10.34, 6.39, 3.77], [9.07, 4.65, 6.03], [5.57, 9.07, 5.6], [6.53, 11.33, 5.6], [4.3, 1.59, 3.33], [3.62, 2.21, 8.26], [1.92, 8.41, 6.25], [6.8, 0.7, 4.09], [9.69, 9.42, 5.26], [1.98, 4.4, 4.69], [0.12, 2.8, 5.63], [1.56, 6.79, 5.69], [6.87, 4.27, 6.98], [5.33, 1.56, 9.47], [0.17, 1.07, 7.42], [9.81, 1.86, 6.06], [9.82, 3.48, 10.03], [3.73, 1.54, 6.02], [8.84, 11.03, 8.03], [5.16, 0.44, 7.56], [7.79, 1.26, 9.95], [4.8, 6.56, 5.23], [4.18, 3.93, 9.41], [2.96, 10.29, 7.44], [11.36, 5.83, 0.09], [5.49, 5.0, 2.75], [2.26, 2.05, 4.97]], "Si": [[1.97, 2.09, 11.05], [4.8, 10.72, 4.06], [10.76, 3.68, 11.16], [1.63, 7.57, 2.37], [9.65, 8.73, 11.35], [1.28, 10.49, 3.65], [7.11, 8.18, 1.57], [10.1, 0.11, 4.31], [4.43, 3.16, 1.3], [6.25, 11.06, 1.42], [0.22, 9.11, 9.15], [8.39, 1.83, 1.86], [5.11, 0.99, 10.8], [8.37, 8.62, 8.76], [9.3, 10.67, 1.4], [3.79, 7.62, 4.93], [2.48, 6.7, 7.9], [7.41, 6.63, 10.47], [7.07, 3.7, 0.1], [3.18, 0.24, 1.53], [7.61, 4.86, 5.84], [4.99, 6.16, 0.6], [3.94, 8.7, 1.81], [0.87, 9.88, 0.73], [3.16, 5.61, 2.86], [0.79, 11.36, 6.88], [0.83, 1.94, 4.65], [0.05, 1.23, 1.76], [11.4, 4.35, 2.54], [11.4, 6.53, 9.46], [7.69, 9.9, 3.91], [3.79, 1.02, 7.4], [2.34, 3.01, 2.6], [5.04, 8.17, 8.64], [5.53, 9.17, 10.81], [1.96, 5.15, 0.25], [10.92, 0.24, 10.48], [2.65, 10.76, 9.81], [10.44, 8.68, 3.07], [2.68, 7.84, 10.66], [7.79, 11.3, 10.19], [9.02, 6.08, 1.65], [4.53, 5.32, 9.78]]}}, "density": {"method": "It's an input.", "g_per_cm3": 1.93}, "pressure": {"method": "The static pressure at that density, in r²SCAN+rVV10 by our DFT code.", "known_error": "It was within 1.5 GPa of VASP's in 19 films. It depends on the quench, and isn't a prediction of a deposited film's stress.", "gpa": -3.6}, "thermal_conductivity": {"method": "Calculated by the harmonic theory of Allen and Feldman, in r²SCAN+rVV10 without spin, by our plane-wave PAW DFT code. That relaxed the cell's atoms again at its volume, to 0.003 eV/Å, and found its force constants by perturbation theory, at 500 eV and the k-point (¼, ¼, ¼). They were interpolated to 4×4×4 wavevectors, with the long-ranged forces of the Born charges. A mode's diffusivity sums its couplings to the others by the heat flux, and we gave that sum's delta function a Gaussian's standard deviation of 1.7 meV, which is four spacings of the lower half of the modes. The modes have Bose–Einstein statistics, and the structure is frozen at every temperature. Anharmonicity, the long free paths of sound waves, any electrons' heat and a film's interfaces are left out.", "known_error": "It failed its check, and can read far too low. For 17 films of silicon nitride, silicon and carbon at room temperature, it gave a median 0.7 of the measured value, and 0.4 to 1.0 for eight in ten. It told them apart no better than one constant does. Hydrogenated silicon came out at a third of the measured value, and a bulk diamond-like carbon at under a tenth. Three carbon films read 0.8 to 1.5 at room temperature, and 0.4 to 0.9 at 100 K.", "cautions": ["Some of these results are doubtful; see the notes after them."], "at_300_k_w_per_m_k": 0.731, "along_x_y_and_z_at_300_k_w_per_m_k": [0.93, 0.821, 0.441], "by_temperature_w_per_m_k": {"100 K": 0.317, "150 K": 0.471, "200 K": 0.583, "250 K": 0.667, "300 K": 0.731, "400 K": 0.817, "500 K": 0.868, "600 K": 0.901}, "notes_on_the_results": {"cautions": ["In this cell, halving or doubling the Gaussian changes the value at 100 K by 14%."]}}, "dielectric_response": {"method": "Perturbation theory in r²SCAN+rVV10 by our DFT code, on a shifted 2×2×2 mesh, with the ions' part from the harmonic modes at Γ. One soft mode can dominate that part in a cell.", "known_error": "These weren't checked against measurements, and defect levels in a quenched cell's gap can inflate them. In 16 cells the electronic constant was a median 7% above that of a method in VASP, and the static one 11%.", "electronic_dielectric_constant": 4.56, "static_dielectric_constant": 6.44, "mean_born_charges_e": {"C": -1.92, "H": -0.24, "Si": 2.21}}, "notes_on_the_results": {"caution": ["Some or all of this glass's cells have partly unmixed, into domains about as wide as a cell. So the values can depend on the cell's size, and needn't be a uniform glass's."], "remarks": ["4 of the 6 melts ended with crystallites or stacked layers, and are left out.", "The cells together hold free molecules, which a real film might lose: 1 H4Si."]}, "run_times": ["r²SCAN+rVV10 relaxation, perturbation theory with a field and Allen–Feldman sums in our DFT code (138 atoms): 1,733 s on 16 vCPUs (AMD EPYC)."]}